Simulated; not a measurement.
{"title": "On ScF₃(100) at its sixfold site, one Sc atom takes 1 I in exchange for the surface's halide", "sort": "ligand exchange", "process": "A model of a step in thermal atomic layer etching. Materials and reagents are varied systematically, so this pair needn't be a known or workable etch.", "surface": "ScF₃(100) at its sixfold site. The reacting atom is one of the top Sc atoms, chosen for its bonds to F. It starts with 6 F as neighbours, of which 1 F is terminal.", "notation": "Each energy is that of its equation's right side less the left, so it's negative where energy is released. What isn't in square brackets is a gas.", "series": [{"series": "On fluorides and fluorinated surfaces, a metal atom takes 1 I in exchange for the surface's halide", "what_changes": "the surface", "here": "ScF₃(100) at its sixfold site"}, {"series": "On ScF₃(100) at its sixfold site, one Sc atom takes 1 of an anionic ligand in exchange for the surface's halide", "what_changes": "the ligand", "here": "I"}, {"series": "On ScF₃(100) at its sixfold site, one Sc atom takes one I after another", "what_changes": "their number", "here": 1}], "method": {"slab": "The slab was cut from the crystal, at r²SCAN+rVV10's lattice, as a stoichiometric and nonpolar one whose ending the learned potential PET-MAD chose. Both its sides were relaxed in r²SCAN+rVV10 before its lowest atoms were held. For this record DFT relaxed all but the 35 held atoms of the slab's 120 (Sc₃₀F₉₀), in a periodic cell of 12.72 by 12.72 Å at 90° (1.62 nm²) that is 32.5 Å high.", "dft": "Plane-wave PAW DFT in our DFT code, with a cutoff of 570 eV (around which the plane waves fade out), the Γ point alone, Gaussian smearing of 0.02 eV and a dipole correction. Each gas is one molecule in a box, at the same cutoff. Structures were converged on r²SCAN+rVV10's own forces, to 0.03 eV/Å unless a doubt says otherwise, by our optimiser, in which a learned potential only chooses the next point. Each energy is then a single point with a search for lower electronic states, magnetic ones included. The values in HSE06-D3(BJ), rev-vdW-DF2, RPBE and ωB97M-V are such single points on r²SCAN+rVV10's structures, and not those methods' own minima or saddles. RPBE has no dispersion term, so can put a state that dispersion binds, as it does a large adsorbed molecule, far too high.", "search": "Each changed surface was searched with the potential PET-MAD-S 1.6, learned from r²SCAN without spin, with D3(BJ) added, in 144 to 672 relaxations from random starts, short hot dynamics, ligands placed anew and hops of anions. Only forms in which every ligand is whole and bonded to the reacting atom, and no other metal atom has moved by over 1.6 Å, were counted. Those counts include a deeper search, from new starts and with more moves of anions, for the surface without its Sc atom and 3 F. The vacancy was also searched without the limit on moves, which gained 0.1 eV at most. Molecules' shapes and spins were searched with the learned potential OrbMol-v2. DFT relaxed the lowest one or few of each, and its own lowest is given. A lower form may exist.", "crystal": "The bulk crystal is ScF₃ in the space group Pm-3m, relaxed in r²SCAN+rVV10, with a 5×5×5 mesh of k-points."}, "known_errors": ["This sort missed our check against the temperatures at which chlorosilanes and TiCl₄ begin to etch fluoride powders, which tests only an order. Over 17 cases, the energy of an atom's whole removal from one flat face in r²SCAN+rVV10 put 28 of 38 like pairs (74%) in the measured order, where the mark was 75% and chance gives 50%. Those cases rest on seven slabs, and no other ligand or sort of surface was tested.", "A search with twice the effort and another seed led DFT to a form of one of the changed surfaces over 0.1 eV lower in 11 of 46 repeated cases (by up to 1.33 eV). Those repeats were made without any deeper search. On halides, slabs with 1.5 to 2.1 times the atoms changed 12 cases' energies by 0.076 eV on average (2.1% of their mean size), and by at most 0.22. VASP, on the same structures and where it found the same total moments, changed 26 cases' energies by 0.035 eV on average (1.3% of their mean size), and by at most 0.18. A finer k-mesh changed 24 cases' energies by 0.007 eV on average (0.2% of their mean size), and by at most 0.08.", "With two or more ligands on the atom, one search alone can miss a far lower form. ", "Molecules and crystals passed our check of the changes between like cases, against measured or tabulated enthalpies, which include the vibrations that these energies lack. r²SCAN+rVV10's mean errors, with their shares of the enthalpies' mean size, were 0.17 eV (5%) for 19 sublimations of halides, 0.10 eV (9%) for 13 gaseous dimers and adducts, 0.31 eV (33%) for 9 gas reactions that each exchange two to four F for Cl (half of it from InF₃ alone) and 0.33 eV (35%) for 4 reactions that form gaseous acetylacetonates. In the first two groups its values mostly lie above the enthalpies. On r²SCAN+rVV10's structures the four shares were 4, 8, 50 and 52% in HSE06-D3(BJ); 11, 10, 39 and 46% in rev-vdW-DF2; 43, 42, 41 and 53% in RPBE; 4, 5, 35 and 24% in ωB97M-V.", "Energies are electronic ones, extrapolated to no smearing, with no zero-point, thermal or entropy terms and no spin–orbit coupling. They hold for this slab and coverage, and the slab's size wasn't varied for this case.", "These are differences between minima. No barrier was calculated, nor any decomposition of the ligands, and each gas is the one written molecule, though some would condense or form larger ones."], "doubts": ["Some of these results are doubtful; see the notes after them."], "values": [{"quantity": "energy to take up the last ligand from its acid", "definition": "[the starting surface] + HI → [the surface with 1 I on its Sc atom and 1 F fewer] + HF", "eV": {"r²SCAN+rVV10": -0.01, "HSE06-D3(BJ)": 0.08, "rev-vdW-DF2": 0.3, "RPBE": 0.94, "ωB97M-V": -0.05}, "agreement": "The 4 methods with dispersion disagree on the sign, and span 0.35 eV."}, {"quantity": "energy for the atom to leave with its ligands", "definition": "[the surface with 1 I on its Sc atom and 1 F fewer] → [the surface without its Sc atom and 3 F] + ScF₂I", "eV": {"r²SCAN+rVV10": 4.74, "HSE06-D3(BJ)": 5.08, "rev-vdW-DF2": 4.29, "RPBE": 3.46, "ωB97M-V": 4.82}, "agreement": "The 4 methods with dispersion agree on the sign, and span 0.79 eV, or 17% of r²SCAN+rVV10's value. RPBE, without dispersion, has the same sign as r²SCAN+rVV10."}, {"quantity": "energy for the atom to leave as its plain halide", "definition": "[the starting surface] → [the surface without its Sc atom and 3 F] + ScF₃", "eV": {"r²SCAN+rVV10": 4.58, "HSE06-D3(BJ)": 5.08, "rev-vdW-DF2": 4.35, "RPBE": 4.2, "ωB97M-V": 4.59}, "agreement": "The 4 methods with dispersion agree on the sign, and span 0.73 eV, or 16% of r²SCAN+rVV10's value. RPBE, without dispersion, has the same sign as r²SCAN+rVV10."}, {"quantity": "energy of the whole removal from this site", "definition": "[the starting surface] + HI → [the surface without its Sc atom and 3 F] + ScF₂I + HF", "eV": {"r²SCAN+rVV10": 4.73, "HSE06-D3(BJ)": 5.16, "rev-vdW-DF2": 4.59, "RPBE": 4.4, "ωB97M-V": 4.77}, "agreement": "The 4 methods with dispersion agree on the sign, and span 0.57 eV, or 12% of r²SCAN+rVV10's value. RPBE, without dispersion, has the same sign as r²SCAN+rVV10."}, {"quantity": "energy of the whole removal from the bulk crystal", "definition": "[one Sc atom's share of the bulk crystal] + HI → ScF₂I + HF", "eV": {"r²SCAN+rVV10": 3.92, "HSE06-D3(BJ)": 3.78, "rev-vdW-DF2": 3.52, "RPBE": 2.68, "ωB97M-V": 3.96}, "agreement": "The 4 methods with dispersion agree on the sign, and span 0.44 eV, or 11% of r²SCAN+rVV10's value. RPBE, without dispersion, has the same sign as r²SCAN+rVV10."}, {"quantity": "energy to take up the last ligand from another reagent", "definition": "[the starting surface] + SiI₄ → [the surface with 1 I on its Sc atom and 1 F fewer] + SiFI₃", "eV": {"r²SCAN+rVV10": -0.58, "HSE06-D3(BJ)": -0.3, "rev-vdW-DF2": -0.2, "RPBE": 0.46, "ωB97M-V": -0.62}, "agreement": "The 4 methods with dispersion agree on the sign, and span 0.42 eV, or 72% of r²SCAN+rVV10's value. RPBE, without dispersion, has the opposite sign to r²SCAN+rVV10."}, {"quantity": "energy of the whole removal from this site by that reagent", "definition": "[the starting surface] + SiI₄ → [the surface without its Sc atom and 3 F] + ScF₂I + SiFI₃", "eV": {"r²SCAN+rVV10": 4.16, "HSE06-D3(BJ)": 4.78, "rev-vdW-DF2": 4.09, "RPBE": 3.92, "ωB97M-V": 4.19}, "agreement": "The 4 methods with dispersion agree on the sign, and span 0.69 eV, or 17% of r²SCAN+rVV10's value. RPBE, without dispersion, has the same sign as r²SCAN+rVV10."}], "states": {"about": "All of these are r²SCAN+rVV10's, unless a key names another method. An atom's number is its place in the cell, and a bonded neighbour is any atom within about 1.3 times the sum of the covalent radii. A slab's gap and edges are those of the whole thin slab at its k-points, surface states and underside included, so they aren't the material's own. Where a molecule has no bound empty level, its LUMO is a state of its box. The dipole is the whole cell's, and is positive where its positive end is on top. Numbers differ from state to state. Positions are those of the reacting atom, its ligands and their bonded neighbours, or of the atoms around a vacancy, with the vacuum along +z.", "each": [{"state": "the starting surface", "formula": "Sc₃₀F₉₀", "bonded_neighbours_Å": {"Sc30": "F115 1.83, F93 2.07, F106 2.07, F110 2.07, F92 2.07, F90 2.15"}, "bonds_that_tie_it_to_the_surface_Å": {"Sc30": [2.07, 2.07, 2.07, 2.07, 2.15]}, "bader_charges_e": {"Sc30": 2.25}, "gap_eV": {"r²SCAN+rVV10": 5.96, "HSE06-D3(BJ)": 7.66}, "band_edges_from_the_vacuum_eV": {"r²SCAN+rVV10": {"highest_filled": -10.08, "lowest_empty": -4.12}, "HSE06-D3(BJ)": {"highest_filled": -11.18, "lowest_empty": -3.52}}, "dipole_e_Å": 0.01, "positions_Å": "Sc30 0.02 -0.01 16.37; F90 0.09 -0.13 14.22; F92 -1.93 0.63 16.08; F93 -0.62 -1.97 16.28; F106 1.97 -0.67 16.30; F110 0.68 1.93 16.11; F115 -0.08 0.12 18.19"}, {"state": "the surface with 1 I on its Sc atom and 1 F fewer", "formula": "Sc₃₀IF₈₉", "other_starts_relaxed_by_dft_lie_higher_by_eV": [0.01, 0.07, 0.22], "bonded_neighbours_Å": {"Sc30": "F92 2.01, F90 2.02, F114 2.03, F109 2.04, F93 2.04, I120 2.96"}, "bonds_that_tie_it_to_the_surface_Å": {"Sc30": [2.01, 2.02, 2.03, 2.04, 2.04]}, "ligands'_bonds_to_metal_atoms_Å": ["I: I120–Sc27 3.02, I120–Sc30 2.96"], "rise_from_its_starting_place_Å": -0.34, "bader_charges_e": {"Sc30": 2.22, "I120": -0.66}, "gap_eV": {"r²SCAN+rVV10": 3.62, "HSE06-D3(BJ)": 4.73}, "band_edges_from_the_vacuum_eV": {"r²SCAN+rVV10": {"highest_filled": -7.22, "lowest_empty": -3.61}, "HSE06-D3(BJ)": {"highest_filled": -7.69, "lowest_empty": -2.96}}, "dipole_e_Å": 0.49, "positions_Å": "Sc27 4.46 -1.49 15.83; Sc30 -0.43 0.19 16.04; F90 0.38 -0.17 14.22; F92 -1.91 0.73 14.78; F93 -0.95 -1.78 16.14; F109 0.43 2.03 16.11; F114 -2.04 0.67 17.18; I120 2.03 -0.68 17.43"}, {"state": "HI", "formula": "HI", "bonded_neighbours_Å": {"H1": "I2 1.61"}, "bader_charges_e": {"H1": -0.06, "I2": 0.06}}, {"state": "HF", "formula": "HF", "bonded_neighbours_Å": {"H1": "F2 0.92"}, "bader_charges_e": {"H1": 0.72, "F2": -0.72}}, {"state": "the surface without its Sc atom and 3 F", "formula": "Sc₂₉F₈₇", "other_starts_relaxed_by_dft_lie_higher_by_eV": [0.13, 0.51, 0.78], "bonded_neighbours_Å": {"F88": "Sc20 1.85", "F90": "Sc23 2.02, Sc24 2.17", "F111": "Sc27 1.95, Sc17 2.05", "Sc27": "F111 1.95, F102 2.03, F103 2.04, F97 2.08, F108 2.09, F96 2.12", "Sc21": "F63 1.96, F104 2.03, F92 2.07, F105 2.10, F107 2.10, F91 2.10", "Sc28": "F110 1.83, F106 2.11, F83 2.11, F103 2.11, F99 2.13, F104 2.16", "Sc24": "F72 1.96, F108 2.04, F98 2.06, F91 2.09, F97 2.09, F90 2.17", "Sc17": "F51 1.96, F81 2.00, F82 2.02, F80 2.03, F73 2.05, F111 2.05"}, "gap_eV": {"r²SCAN+rVV10": 5.52, "HSE06-D3(BJ)": 7.12}, "dipole_e_Å": 1.14, "positions_Å": "Sc17 3.83 -1.26 11.92; Sc21 11.31 -4.97 15.66; Sc24 7.96 -2.74 15.91; Sc27 4.99 -1.30 15.62; Sc28 2.59 -4.58 16.35; F88 0.06 -0.02 14.17; F90 8.70 -0.74 16.27; F111 3.99 -1.08 13.96"}, {"state": "ScF₂I", "formula": "ScIF₂", "bonded_neighbours_Å": {"Sc1": "F3 1.82, F2 1.82, I4 2.68"}, "bader_charges_e": {"Sc1": 2.06, "F2": -0.7, "F3": -0.7, "I4": -0.66}, "homo_lumo_gap_eV": {"r²SCAN+rVV10": 3.47, "HSE06-D3(BJ)": 4.2}, "positions_Å": "Sc1 7.81 7.40 8.21; F2 7.87 6.55 6.60; F3 6.58 6.78 9.41; I4 9.42 9.46 8.78"}, {"state": "ScF₃", "formula": "ScF₃", "bonded_neighbours_Å": {"Sc1": "F3 1.84, F4 1.84, F2 1.84"}, "bader_charges_e": {"Sc1": 2.16, "F4": -0.72}}, {"state": "SiI₄", "formula": "SiI₄", "bonded_neighbours_Å": {"Si1": "I5 2.44, I3 2.44, I2 2.44, I4 2.44"}, "bader_charges_e": {"Si1": 2.04, "I5": -0.51}}, {"state": "SiFI₃", "formula": "SiI₃F", "bonded_neighbours_Å": {"Si1": "F2 1.58, I5 2.42, I3 2.42, I4 2.42"}, "bader_charges_e": {"Si1": 2.5, "F2": -0.87, "I5": -0.54}}]}, "notes_on_the_results": {"doubts": ["In the surface without its Sc atom and 3 F, 3 atoms that lay over 6 Å from the site have moved by over 0.9 Å, so its energy includes a wider rearrangement, and may depend on the cell.", "Against the bulk crystal the vacancy costs 0.81 eV in r²SCAN+rVV10 but 1.38 in HSE06-D3(BJ), so its form may be peculiar to the former."]}, "run_times": ["r²SCAN+rVV10 relaxation in our DFT code, with the learned potential PET-MAD choosing the steps, 15 runs (116 to 120 atoms): 48 to 139 s each on 16 vCPUs (AMD EPYC, Intel Xeon).", "r²SCAN+rVV10 single point in our DFT code, with a search for lower electronic states, 15 runs (116 to 120 atoms): 88 to 270 s each on 16 vCPUs (AMD EPYC, Intel Xeon).", "search for low forms with the learned potential PET-MAD and D3(BJ), 5 runs (116 to 120 atoms): 1,718 to 8,216 s each on 16 vCPUs (AMD EPYC, Intel Xeon).", "search for low forms with the learned potential PET-MAD and D3(BJ) (120 atoms): 2,358 s on 32 vCPUs (AMD EPYC).", "rev-vdW-DF2 single point in our DFT code, with a search for lower electronic states, 4 runs (116 to 120 atoms): 51 to 74 s each on 16 vCPUs (AMD EPYC).", "RPBE single point in our DFT code, with a search for lower electronic states, 4 runs (116 to 120 atoms): 37 to 118 s each on 16 vCPUs (AMD EPYC, Intel Xeon).", "HSE06-D3(BJ) single point in our DFT code, with a search for lower electronic states (120 atoms): 24 s on one H100.", "ωB97M-V single point in our DFT code, with a search for lower electronic states, 3 runs (116 to 120 atoms): 48 to 54 s each on one H200.", "HSE06-D3(BJ) single point in our DFT code, with a search for lower electronic states, 2 runs (116 to 120 atoms): 19 to 23 s each on one H200.", "search for a molecule's low forms with the learned potential OrbMol-v2, 6 runs (2 to 5 atoms): 9 to 16 s each on 8 vCPUs (AMD EPYC).", "r²SCAN+rVV10 relaxation of a molecule in our DFT code, with the learned potential OrbMol-v2 choosing the steps, 6 runs (2 to 5 atoms): 12 to 21 s each on 16 vCPUs (AMD EPYC).", "r²SCAN+rVV10 single point of a molecule in our DFT code, with a search for lower electronic states, 6 runs (2 to 5 atoms): 32 to 93 s each on 8 vCPUs (AMD EPYC).", "rev-vdW-DF2 single point of a molecule in our DFT code, with a search for lower electronic states, 6 runs (2 to 5 atoms): 18 to 37 s each on 8 vCPUs (AMD EPYC).", "RPBE single point of a molecule in our DFT code, with a search for lower electronic states, 6 runs (2 to 5 atoms): 9 to 39 s each on 8 vCPUs (AMD EPYC).", "HSE06-D3(BJ) single point of a molecule in our DFT code, with a search for lower electronic states, 3 runs (2 to 4 atoms): 19 to 24 s each on 8 vCPUs (AMD EPYC).", "ωB97M-V single point of a molecule in our DFT code, with a search for lower electronic states, 3 runs (2 to 4 atoms): 60 to 90 s each on 8 vCPUs (AMD EPYC).", "HSE06-D3(BJ) single point of a molecule in our DFT code, with a search for lower electronic states (4 atoms): 38 s on 16 vCPUs (AMD EPYC).", "ωB97M-V single point of a molecule in our DFT code, with a search for lower electronic states (4 atoms): 215 s on 16 vCPUs (Intel Xeon).", "HSE06-D3(BJ) single point in our DFT code, with a search for lower electronic states (116 atoms): 559 s on 16 vCPUs (Intel Xeon).", "ωB97M-V single point in our DFT code, with a search for lower electronic states (116 atoms): 2,511 s on 16 vCPUs (Intel Xeon).", "HSE06-D3(BJ) single point of a molecule in our DFT code, with a search for lower electronic states, 2 runs (5 atoms): 11 to 17 s each on one H200.", "ωB97M-V single point of a molecule in our DFT code, with a search for lower electronic states, 2 runs (5 atoms): 18 to 20 s each on one H200.", "r²SCAN+rVV10 single point of the bulk crystal in our DFT code, with a search for lower electronic states (4 atoms): 5 s on 16 vCPUs (AMD EPYC).", "rev-vdW-DF2 single point of the bulk crystal in our DFT code, with a search for lower electronic states (4 atoms): 4 s on 16 vCPUs (AMD EPYC).", "RPBE single point of the bulk crystal in our DFT code, with a search for lower electronic states (4 atoms): 5 s on 16 vCPUs (AMD EPYC).", "HSE06-D3(BJ) single point of the bulk crystal in our DFT code, with a search for lower electronic states (4 atoms): 13 s on one H200.", "ωB97M-V single point of the bulk crystal in our DFT code, with a search for lower electronic states (4 atoms): 16 s on one H200."]}